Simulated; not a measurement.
{"formula": "HfNbSn4", "space_group": "I4/mcm", "property": "Bader charges", "method": {"name": "r²SCAN, with Bader's analysis of the density", "program": "our DFT code", "known_error": "In our tests on over 100 crystals, our DFT code's and VASP's mean charges of an element differed by 0.01 e in the median, and by about 0.3 e at most, in perchlorates, where our DFT code's match a calculation with all the electrons."}, "notes": ["A Bader charge is not an oxidation state: in a salt it's usually smaller, and in an alloy it also counts how the atoms share the space.", "Our own script averages the atoms' charges, and gives any maximum of the density on a bond between two like atoms of a non-metal or metalloid to those atoms.", "Electrons between the atoms, as in an electride, count as an atom's unless the density has a maximum there.", "The values leave out spin–orbit coupling.", "The remaining notes are on the crystal's structure and ground state.", "r²SCAN puts grey tin, the reference for Sn, about 0.1 eV per atom too far below white tin, the metal (against the real difference in Mehl et al., arXiv:2010.07168). So a metal's formation energy can be about 0.1 eV too high for each Sn atom, as our fit to measured intermetallics also finds, with a wide scatter. That changes its energy above the hull only where elemental Sn is a competing phase."], "structure": {"cell": {"a": 7.021, "c": 11.517}, "sites": [["Hf", "4c", 0, 0, 0], ["Nb", "4a", 0, 0, 0.25], ["Sn", "16l", 0.155, 0.655, 0.1359]], "relaxed_in": "r²SCAN", "starting_structure": "a calculated one from the Alexandria database"}, "values": {"mean_charges_e": {"Hf": 1.23, "Nb": 0.48, "Sn": -0.43}, "mean_basin_volumes_Å3": {"Hf": 16.9, "Nb": 17.4, "Sn": 26.9}}, "ground_state": {"method": "r²SCAN", "program": "our DFT code", "energy_above_hull_meV_per_atom": 61, "magnetic_order": "none"}, "run_times": {"this_property": ["Our DFT code, r²SCAN single point with Bader charges (12 atoms, 7×7×7 k-mesh): 49 s on 4 vCPUs (Intel Xeon)."]}}